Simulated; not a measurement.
{"formula": "Mg2Ni", "space_group": "I4/mcm", "property": "core-level binding energy in X-ray photoemission", "of": {"line": "Ni 2p3/2"}, "method": {"name": "HSE06 without the valence electrons' spin–orbit coupling, with a core electron lifted to the Fermi level on one atom in a supercell of 24 atoms, and the valence electrons relaxed (ΔSCF)", "program": "dft", "known_error": "In our tests without moments, this calculation in HSE06 put 15 measured lines of elements past Ti too low by 0.4 to 2.8 eV, so only differences between one element's crystals should be set against measurements."}, "notes": ["The energies are the calculation's own, with no measured line to set their scale. In the supercell, the DFT code's search for a lower state of the electrons was off. Satellites, vibrations and surfaces are left out."], "structure": {"cell": {"a": 6.174, "c": 5.288}, "sites": [["Mg", "8h", 0.1763, 0.6763, 0], ["Ni", "4a", 0, 0, 0.25]], "relaxed_in": "r²SCAN", "starting_structure": "a calculated one from the Alexandria database"}, "values": {"binding_energy_from_the_fermi_level_eV": 849.97, "counted_from": "the Fermi level"}, "ground_state": {"method": "r²SCAN", "program": "dft", "energy_above_hull_meV_per_atom": 0, "magnetic_order": "none"}, "run_times": {"this_property": ["HSE06 single point (6 atoms, 300 k-points): 25 s on 16 vCPUs (Intel Xeon).", "HSE06 ΔSCF core-level binding energy from a ground state and a spin-polarised core-hole run (24 atoms, 75 k-points): 30 min on 16 vCPUs (Intel Xeon).", "r²SCAN single point (6 atoms, 300 k-points): 7 s on 4 vCPUs (Intel Xeon).", "r²SCAN ΔSCF core-level binding energy from a ground state and a spin-polarised core-hole run, with its SCF unconverged (24 atoms, 75 k-points): 5.5 min on 16 vCPUs (Intel Xeon).", "Together these used 9.6 vCPU-hours."]}}